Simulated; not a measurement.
{"formula": "Y2CoRhC", "space_group": "P4/mmm", "property": "band gap", "method": {"name": "HSE06, without phonons or spin–orbit coupling", "program": "dft", "known_error": "In our tests HSE06 closed several narrow gaps, of up to 0.3 eV, and an optical one of 0.75 eV. A zero can also be false where the real crystal has a lower symmetry."}, "notes": ["The remaining notes are on the crystal's structure and ground state.", "r²SCAN puts the magnetic metals Cr, Fe and Co too low in energy beside many of their compounds, so one that has been made can seem unstable, most of all where that element is among its competing phases.", "r²SCAN can give a metal moments that are too large, or that the real one lacks, and can choose the wrong order."], "values": {"band_gap_eV": 0.0}, "structure": {"cell": {"a": 4.933, "c": 3.577}, "sites": [["Y", "2e", 0, 0.5, 0.5], ["Co", "1a", 0, 0, 0], ["Rh", "1c", 0.5, 0.5, 0], ["C", "1b", 0, 0, 0.5]], "relaxed_in": "r²SCAN", "starting_structure": "a calculated one from the Alexandria database"}, "ground_state": {"method": "r²SCAN", "program": "dft", "energy_above_hull_meV_per_atom": 97, "band_gap_eV": 0.0, "magnetic_order": "antiferromagnetic"}, "run_times": {"this_property": ["HSE06 single point with band energies (10 atoms, 108 k-points, bands at 12 k-points, spin-polarised): 14 min on 16 vCPUs (Intel Xeon).", "HSE06 single point (10 atoms, 108 k-points, spin-polarised): 2.1 min on 16 vCPUs (Intel Xeon).", "Together these used 4.4 vCPU-hours."]}}